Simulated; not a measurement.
{"formula": "Hf2ZrMn", "space_group": "P4/mmm", "property": "Bader charges", "method": {"name": "r²SCAN, with Bader's analysis of the density", "program": "our DFT code", "known_error": "In our tests on over 100 crystals, our DFT code's and VASP's mean charges of an element differed by 0.01 e in the median, and by about 0.3 e at most, in perchlorates, where our DFT code's match a calculation with all the electrons."}, "notes": ["A Bader charge is not an oxidation state: in a salt it's usually smaller, and in an alloy it also counts how the atoms share the space.", "Our own script averages the atoms' charges, and gives any maximum of the density on a bond between two like atoms of a non-metal or metalloid to those atoms.", "Electrons between the atoms, as in an electride, count as an atom's unless the density has a maximum there.", "The values leave out spin–orbit coupling.", "The remaining notes are on the crystal's structure and ground state.", "r²SCAN can give a metal moments that are too large, or that the real one lacks, and can choose the wrong order."], "values": {"mean_charges_e": {"Hf": 0.22, "Zr": 0.37, "Mn": -0.81}, "mean_basin_volumes_Å3": {"Hf": 21.2, "Zr": 20.3, "Mn": 19.5}}, "structure": {"cell": {"a": 3.154, "c": 8.271}, "sites": [["Hf", "2g", 0, 0, 0.2745], ["Zr", "1c", 0.5, 0.5, 0], ["Mn", "1d", 0.5, 0.5, 0.5]], "relaxed_in": "r²SCAN", "starting_structure": "a calculated one from the Alexandria database"}, "ground_state": {"method": "r²SCAN", "program": "our DFT code", "energy_above_hull_meV_per_atom": 102, "magnetic_order": "antiferromagnetic"}, "run_times": {"this_property": ["Our DFT code, r²SCAN single point with Bader charges (8 atoms, 512 k-points, spin-polarised): 2.0 min on 4 vCPUs (Intel Xeon)."]}}